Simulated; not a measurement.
{"formula": "CrO(PO4)", "space_group": "Cc", "property": "band gap", "method": {"name": "HSE06, without phonons or spin–orbit coupling", "program": "dft", "known_error": "In our tests on 44 magnetic insulators of 3d metals, HSE06 missed the measured gap, mostly an edge of absorption, by 0.7 eV on average, and was usually too wide."}, "notes": ["Whether the gap is direct is judged in the zone of the magnetic cell, which is twice as large as the crystal's primitive cell and folds its bands.", "Excitations within a partly filled d shell can absorb light far below this gap.", "The remaining notes are on the crystal's structure and ground state.", "r²SCAN+U can choose the wrong magnetic order, or give one to a crystal that really has none."], "caution": "The crystal's structure or ground state is in some doubt; see the notes after the results.", "structure": {"cell": {"a": 7.091, "b": 6.876, "c": 7.782, "beta": 100.24}, "sites": [["Cr", "4a", 0, 0.2066, 0], ["P", "4a", 0.2095, 0.4618, 0.7242], ["O", "4a", 0.0272, 0.4223, 0.148], ["O", "4a", 0.1652, 0.3326, 0.8704], ["O", "4a", 0.1303, 0.0486, 0.0946], ["O", "4a", 0.2712, 0.3365, 0.5807], ["O", "4a", 0.3745, 0.3941, 0.2878]], "relaxed_in": "r²SCAN+U (U = 1 eV on Cr)", "starting_structure": "a calculated one from the Materials Project"}, "values": {"band_gap_eV": 3.45, "gap_type": "indirect", "least_direct_gap_eV": 3.48, "sizes_of_the_largest_moments_within_atomic_spheres_μB": {"Cr": 0.85, "O": 0.22}}, "ground_state": {"method": "r²SCAN+U", "program": "dft", "energy_above_hull_meV_per_atom": 42, "band_gap_eV": 1.88, "magnetic_order": "antiferromagnetic"}, "notes_on_the_results": {"notes": ["The remaining notes are on the crystal's structure and ground state.", "The crystal's relaxation moved far from the starting structure.", "Another structure of this formula, one from the Materials Project in space group P4/n, lies 15 meV per atom below the crystal."]}, "run_times": {"this_property": ["HSE06 single point with band energies (28 atoms, 3×3×3 k-mesh, bands at 8 k-points, spin-polarised): 54 s on 16 vCPUs (AMD EPYC)."]}}